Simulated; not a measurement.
{"formula": "Ga2GeSe4", "space_group": "Cccm", "property": "electronic permittivity and Born charges", "method": {"name": "HSE06 perturbation theory, with the ions held, on the structure from r²SCAN", "program": "dft", "known_error": "In our tests of HSE06 on 19 crystals without moments, the electronic permittivity was typically 2% from the measured one, and at worst 35% too low."}, "notes": ["The indices and the reflectance, at normal incidence, hold well below the gap and above the vibrations, and the polarisability is by Clausius and Mossotti's relation. A single permittivity is a mean over directions, and the single index and the reflectance follow from the mean electronic permittivity. The principal indices are listed lowest first, and the birefringence is their spread.", "Tensors have x along a and y in the plane of a and b, and a Born tensor is that of the atom at its site's listed position, with a row for each direction of the field. An element's sites are numbered in the structure's order.", "The remaining notes are on the crystal's structure and ground state.", "The gap in r²SCAN is typically 20 to 30% too narrow, by our tests."], "caution": "Some of these results are doubtful; see the notes after them.", "structure": {"cell": {"a": 6.282, "b": 10.39, "c": 10.378}, "sites": [["Ga", "8l", 0.002, 0.2659, 0], ["Ge", "4a", 0, 0, 0.25], ["Se", "8k", 0.25, 0.25, 0.1778], ["Se", "8l", 0.2253, 0.926, 0]], "relaxed_in": "r²SCAN", "starting_structure": "a guess, made by putting other elements into another crystal's structure, and relaxing or resizing it with learned potentials"}, "values": {"electronic_permittivity": 10.2, "refractive_index": 3.2, "principal_refractive_indices": [3.122, 3.239, 3.241], "birefringence": 0.118, "reflectance_below_the_gap": 0.275, "electronic_polarisability_Å3_per_formula_unit": 30.5, "electronic_permittivity_tensor": [[9.75, 0, 0], [0, 10.5, 0], [0, 0, 10.5]], "born_charges_e": [{"site": "Ga", "mean": 2.81, "tensor": [[3.74, -0.82, 0], [-0.01, 2.42, 0], [0, 0, 2.27]]}, {"site": "Ge", "mean": 5.37, "tensor": [[3.38, 0, 0], [0, 6.25, 0], [0, 0, 6.48]]}, {"site": "Se1", "mean": -2.73, "tensor": [[-2.78, -0.83, 0], [-1.4, -2.86, 0], [0, 0, -2.54]]}, {"site": "Se2", "mean": -2.76, "tensor": [[-2.65, 0.5, 0], [0.42, -2.68, 0], [0, 0, -2.97]]}]}, "ground_state": {"method": "r²SCAN", "program": "dft", "energy_above_hull_meV_per_atom": 128, "magnetic_order": "none"}, "notes_on_the_results": {"notes": ["Those differ slightly, which adds to the error of any difference between the runs, and can by itself fail a check.", "The field's first k-mesh was too coarse, so HSE06's response is from a finer one.", "The structure's stability wasn't tested in HSE06. In r²SCAN a vibration at Γ is imaginary, at 120i cm⁻¹."]}, "run_times": {"this_property": ["HSE06 single point (14 atoms, 18 k-points): 22 s on 16 vCPUs (Intel Xeon).", "HSE06 DFPT permittivity and Born charges with their ground state (14 atoms, 18 k-points): 14 min on 32 vCPUs (Intel Xeon).", "r²SCAN DFPT permittivity and Born charges with their ground state (14 atoms, 18 k-points): 1.9 min on 16 vCPUs (Intel Xeon).", "r²SCAN DFPT permittivity and Born charges with their ground state (14 atoms, 48 k-points, further k-points of its own for the field's response): 2.5 min on 16 vCPUs (Intel Xeon).", "HSE06 DFPT permittivity and Born charges with their ground state (14 atoms, 75 k-points, further k-points of its own for the field's response): 12 min on 32 vCPUs (Intel Xeon).", "Together these used 15 vCPU-hours."]}}